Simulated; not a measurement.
{"material": "Pm-3m YMg(111) on P6/mmm CoSn(0001)", "family": "joints between two conductors", "design": {"substrate": "CoSn", "film": "YMg", "fit": 1}, "method": "One abrupt interface between two stoichiometric slabs in vacuum, at 0 K, with the film strained to the substrate. Indices are on the axes of each space group's standard setting. Each crystal was relaxed beforehand in r²SCAN+rVV10 in VASP. The learned potential PET-MAD ranked its faces and endings, and with D3 chose the arrangement, and but for magnetic metals and some other magnets set the film's thinning and inner displacements and each slab's far face, which DFT holds as they are. r²SCAN+rVV10 in our DFT code (PAW, 480 eV, dipole correction) relaxed up to 6 Å on each side of the interface, and the same atoms of each slab alone, for up to three pairs of endings. The values are those of the pair with the highest work of separation less the cost of its two cuts, which is the potential's less what the bare slabs gain in DFT.", "check_against_measurements": {"summary": "The works were compared with published values for 30 pairs. The 6 pairs of solid elements, whose values rest on estimated surface energies, were 0.27 J/m² off (root mean square), but the 24 of a metal on a carbide, nitride or boride, mostly measured as liquid drops and then raised by 28% (the median by which the solid metals' calculated surface energies exceed their liquids' measured surface tensions), were 1.3 J/m² too high on average, and their differences hardly beat predicting none (1.15 against 1.26 J/m²). The work functions of 41 faces, nearly all of elements, were 0.31 eV off, and 0.11 eV too low on average. Works between other compounds, and the distance, are unchecked. About a fifth of the library was added after this comparison: most of its magnets, ordered alloys and semimetals, every crystal of over 24 atoms, and those with Pr, Nd or a noble gas.", "properties": {"work of separation": {"bar": "missed, with an error in a change of 1.18 J/m², against a bar of 0.45 and 1.44 for predicting no change", "least_change_taken_as_resolved": "1.45 J/m²"}, "contact potential": {"bar": "missed, with an error in a change of 0.41 eV, against a bar of 0.30 and 0.82 for predicting no change", "least_change_taken_as_resolved": "0.45 eV"}}}, "warnings": ["CoSn is taken to have no magnetic order, and so has no spin here, whether or not r²SCAN would give it a moment.", "Nothing tests how far the two crystals would react in time, or whether this interface could be grown. Other faces, endings or oxygen contents can give very different values."], "substrate": {"formula": "CoSn", "space_group": "P6/mmm", "lattice_lengths_A": [5.231, 5.231, 4.174], "face": "(0001)", "cells_in_the_ending": 1, "outer_planes_before_relaxing": "Sn, Co₃Sn at 2.1 Å (the cut goes through a plane of Sn₂, and leaves it partly filled, with Sn)", "on_the_relaxed_bare_face": "each element's outermost atom lies at a depth of 0.0 Å for Sn and 2.0 Å for Co", "bare_work_function_eV": 4.63}, "film": {"formula": "YMg", "space_group": "Pm-3m", "lattice_lengths_A": [3.802, 3.802, 3.802], "face": "(111)", "cells_in_the_ending": 1, "outer_planes_before_relaxing": "Y, Mg at 1.1 Å, Y at 2.2 Å", "on_the_relaxed_bare_face": "each element's outermost atom lies at a depth of 0.0 Å for Y and 1.1 Å for Mg", "note": "The lattice lengths are the unstrained crystal's, and the bare levels the strained film's.", "bare_work_function_eV": 2.68}, "fit": "1 cell of YMg(111) on 1 of CoSn(0001), with [1-10] along [11-20], in 23.7 Å² and 30 atoms; the film is strained by −2.7% and −2.7% in the plane and +0.8% along its normal", "values": {"work_of_separation_J_per_m2": 3.52, "shortest_distance_across_A": 2.77, "contact_potential_eV": -1.95}, "standard_errors": {}, "definitions": {"work_of_separation_J_per_m2": "The energy to part the interface into two relaxed slabs, with the film still strained.", "shortest_distance_across_A": "The shortest distance between an atom of the substrate and one of the film.", "contact_potential_eV": "The film's work function less the substrate's, on the bare faces that join."}, "search": ["the learned potential PET-MAD, with D3's dispersion, relaxed 64 placings of 6 pairs of endings, and has a work of separation of 3.56 J/m² for this one", "CoSn ends, before relaxing and in one cell of its face, in Sn, Co₃Sn at 2.1 Å (the cut goes through a plane of Sn₂, and leaves it partly filled, with Sn)", "YMg ends, before relaxing and in one cell of its face, in Y, Mg at 1.1 Å, Y at 2.2 Å"], "other_endings": ["in the same DFT with CoSn ending in Co₃Sn, Sn₂ at 2.1 Å, which ranks 0.20 J/m² behind: contact potential −2.06 eV and work of separation 3.27 J/m², with a bare work function of 4.74 eV for CoSn and Y–Co nearest across (its joined cell's furthest atom, of Sn, moved 0.51 Å)", "in the same DFT with CoSn ending in Co₃Sn, Sn₂ at 2.1 Å and YMg ending in Mg, Y at 1.1 Å, Mg at 2.2 Å, which ranks 0.26 J/m² behind: contact potential −1.09 eV and work of separation 3.21 J/m², with a bare work function of 4.74 eV for CoSn, a bare work function of 3.65 eV for YMg and Mg–Co nearest across (its joined cell's furthest atom, of Y, moved 0.55 Å)"], "bonding": "shortest distance across 2.77 Å (Y–Co, the film's atom first); contacts within 1.17 times their covalent radii and 0.7 Å of both atoms' shortest: Y–Co 12.7 per nm² at 2.77–2.78 Å, Y–Sn 16.9 per nm² at 3.01–3.03 Å", "structure": {"cell_A": [[5.231, 0.0, 0.0], [-2.615, 4.53, 0.0], [0.0, 0.0, 38.4]], "symbols": "Sn Co Co Co Sn Sn Sn Co Co Co Sn Sn Sn Co Co Co Sn Sn Mg Y Mg Y Mg Y Mg Y Mg Y Mg Y", "substrate_atoms": 18, "positions_from_the_learned_potential_A": [[0.0, 3.02, 6.69], [3.86, 2.23, 8.68], [2.62, 0.07, 8.68], [1.37, 2.23, 8.68], [0.0, 0.0, 8.47], [0.0, 3.02, 10.69], [2.62, 1.51, 10.78], [3.92, 2.27, 12.82], [2.62, -0.0, 12.82], [1.31, 2.27, 12.82], [0.0, 0.0, 12.82], [0.0, 3.02, 14.92], [2.62, 1.51, 14.9], [3.92, 2.26, 16.98], [2.62, 0.0, 16.98], [1.31, 2.26, 16.98], [-2.61, 4.53, 17.13], [2.62, 1.51, 19.06], [2.6, 1.49, 31.71], [2.6, 4.51, 30.65], [-0.01, 3.0, 29.83], [2.6, 1.49, 28.62], [2.61, 4.52, 27.44], [-0.01, 3.01, 26.41], [2.6, 1.5, 25.3], [2.61, 4.52, 24.2], [-0.01, 3.01, 22.97], [2.61, 1.5, 22.07], [2.61, 4.52, 20.93], [-0.0, 3.01, 19.35]], "relaxed_positions_A": [[0.0, 3.02, 6.69], [3.86, 2.23, 8.68], [2.62, 0.07, 8.68], [1.37, 2.23, 8.68], [0.0, 0.0, 8.47], [0.0, 3.02, 10.69], [2.62, 1.51, 10.78], [3.92, 2.27, 12.82], [2.62, 0.0, 12.82], [1.31, 2.27, 12.82], [0.0, 0.0, 12.82], [-0.0, 3.02, 14.94], [2.61, 1.51, 14.89], [3.9, 2.26, 16.99], [2.61, 0.02, 16.99], [1.32, 2.26, 16.99], [-2.62, 4.53, 17.12], [2.62, 1.51, 19.11], [2.61, 1.5, 31.77], [2.61, 4.52, 30.72], [-0.01, 3.01, 29.9], [2.61, 1.5, 28.69], [2.61, 4.52, 27.51], [-0.01, 3.01, 26.48], [2.61, 1.5, 25.37], [2.61, 4.52, 24.27], [0.0, 3.01, 23.05], [2.62, 1.5, 22.11], [2.61, 4.53, 20.99], [0.0, 3.02, 19.31]], "largest_force_eV_per_A": 0.008}, "run_times": ["structure search with the learned potential PET-MAD and D3 (30 atoms): 159 s on 16 vCPUs (AMD EPYC).", "r²SCAN+rVV10 relaxation of a slab in our DFT code, 7 runs (12 to 30 atoms): 23 to 55 s each on 16 vCPUs (AMD EPYC, Intel Xeon).", "r²SCAN+rVV10 single point of a slab in our DFT code, 7 runs (12 to 30 atoms): 13 to 57 s each on 16 vCPUs (AMD EPYC)."]}